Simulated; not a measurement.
{"material": "amorphous Si₈₇Sr₁₃ oxide", "family": "silicate glasses and oxynitrides", "design": {"base": "Si", "second": "Sr", "second_percent": 13, "third": null, "third_percent": 0, "fourth": null, "fourth_percent": 0, "nitrogen": 0}, "nominal_atomic_percent": {"O": 65.16, "Si": 30.31, "Sr": 4.53}, "method": "One cell of this glass, which learned potentials quenched from the melt and DFT then relaxed. One cell's values scatter about the glass's. Springs kept the hot anions from pairing. So fast a quench leaves more disorder than a real glass has, and the composition may really crystallise or unmix. VASP then calculated the cells in r²SCAN+rVV10 at one k-point, without spin. A cell counts as relaxed if no force is over 0.15 eV/Å. A learned potential proposes how the ions follow a strain or a field, and directions in which it slides are pinned. That can leave one cell's modulus a fifth too high. The moduli are Voigt's averages, an upper bound. Neighbours are counted within 1.32 times the cation's usual distance to its three nearest anions, and their means are over the cations. The mean bond length averages each kind of bond's median. The formation energy is from the elements' crystals and molecules, whose runs had their own cutoff and k-meshes, with no correction. The electrons' responses are plain r²SCAN's. The spectrum is of independent electrons on a finer mesh, with the empty bands raised by HSE06's shift. Tauc's line is fitted where α is 30,000 to 200,000 per cm, and no gap is given where it ends well below the cells' lowest transitions. The index is at 633 nm, from ε∞ in a finite field, with that spectrum's dispersion.", "check_against_measurements": {"summary": "Against measurements on dense films and bulk glasses of oxides and oxynitrides, this method's mean error, and its root-mean-square error in a change, were: density 1% low and 5% (45 cases); Young's modulus 18% low and 21% (29 cases); index 1% high and 3% (34 cases); dielectric constant κ 3% low and 37% (76 cases); Tauc gap 13% low and 23% (31 cases, and 1 with no value). Over amorphous materials of all sorts, they were 1% high and 2% for 50 bond lengths, and 1% high and 13% for 53 coordination numbers. No formation energy or thermal conductivity was compared.", "properties": {"density": {"bar": "met", "least_change_taken_as_resolved": "12%"}, "Young's modulus": {"bar": "missed, with an error in a change of 21% (23% among films), against a bar of 11% and 64% for predicting no change", "least_change_taken_as_resolved": "26%"}, "refractive index": {"bar": "missed, with an error in a change of 4.1% among films, against a bar of 3.5% and 19% for predicting no change", "least_change_taken_as_resolved": "7%"}, "dielectric constant κ": {"bar": "missed, with an error in a change of 37% (45% among films), against a bar of 15% and 90% for predicting no change", "least_change_taken_as_resolved": "57%"}, "Tauc gap": {"bar": "missed, with an error in a change of 23%, against a bar of 9% and 39% for predicting no change", "least_change_taken_as_resolved": "26%"}, "mean bond length": {"bar": "missed, with an error in a change of 2.7% among films, against a bar of 2% and 22% for predicting no change", "least_change_taken_as_resolved": "4%"}, "mean coordination number": {"bar": "missed, with an error in a change of 13% (15% among films), against a bar of 10% and 69% for predicting no change", "least_change_taken_as_resolved": "17%"}}}, "atoms_in_the_cell": {"O": 66, "Si": 31, "Sr": 4}, "density_g_per_cm3": 2.49, "youngs_modulus_gpa": 63.442, "mean_coordination": 4.2, "mean_bond_length_angstrom": 1.775, "formation_energy_ev_per_atom": -3.007, "static_dielectric_constant": 4.714, "refractive_index": 1.5, "tauc_gap_ev": 6.87, "bulk_modulus_gpa": 39.215, "shear_modulus_gpa": 25.782, "electronic_dielectric_constant": 2.222, "hse06_gap_between_levels_at_gamma_ev": 5.44, "failures": [], "structure_from_the_learned_potential": {"cubic_cell_side_angstrom": 11.524, "positions_angstrom": {"O": [[0.754, 10.119, 10.789], [7.889, 9.692, 4.957], [10.676, 2.676, 7.377], [2.02, 11.117, 1.365], [3.444, 0.259, 9.655], [5.469, 9.814, 6.155], [5.533, 10.188, 9.684], [2.675, 6.827, 3.394], [11.333, 5.755, 8.416], [10.05, 9.062, 3.579], [10.309, 3.195, 0.633], [4.383, 7.111, 10.235], [6.708, 1.848, 8.454], [4.376, 2.193, 3.073], [10.932, 6.509, 10.913], [1.345, 6.662, 6.455], [3.457, 2.598, 0.564], [7.663, 8.813, 7.387], [0.566, 10.565, 5.668], [6.316, 5.998, 0.177], [3.075, 10.957, 6.63], [1.893, 7.27, 11.177], [1.174, 3.382, 11.301], [3.293, 8.935, 4.93], [0.871, 10.7, 8.246], [4.488, 11.421, 1.716], [2.373, 5.956, 8.847], [10.204, 3.851, 3.73], [6.274, 8.548, 0.048], [8.009, 4.141, 0.729], [7.432, 11.393, 6.896], [2.825, 9.251, 9.186], [6.369, 3.757, 10.257], [10.112, 6.468, 4.255], [0.127, 1.023, 0.255], [3.341, 4.521, 2.464], [1.061, 8.866, 3.471], [8.277, 2.323, 6.316], [7.943, 4.995, 3.926], [3.223, 5.025, 11.191], [8.41, 2.177, 10.521], [6.856, 7.245, 9.388], [1.48, 1.364, 7.053], [0.475, 2.534, 5.071], [11.262, 7.868, 1.45], [1.4, 4.043, 7.149], [8.462, 3.786, 8.465], [9.395, 7.493, 8.904], [5.756, 1.822, 5.994], [1.058, 5.693, 1.539], [1.203, 4.692, 3.91], [0.315, 8.267, 9.023], [4.303, 11.339, 4.343], [3.77, 9.729, 11.429], [7.667, 8.227, 2.7], [6.994, 11.105, 0.38], [8.026, 9.562, 9.927], [9.431, 4.682, 6.161], [8.333, 1.617, 1.53], [6.469, 0.721, 2.934], [0.63, 2.625, 2.367], [8.477, 10.753, 2.586], [3.431, 9.08, 2.342], [3.115, 3.139, 9.404], [5.627, 3.748, 1.435], [11.142, 10.416, 1.645]], "Si": [[3.881, 10.316, 9.912], [2.75, 3.475, 10.861], [8.419, 9.367, 3.449], [4.032, 10.244, 5.531], [1.403, 11.228, 6.799], [1.288, 5.634, 7.632], [10.881, 6.993, 9.331], [9.266, 3.395, 7.095], [7.482, 2.903, 9.407], [7.007, 1.424, 6.874], [7.083, 9.913, 6.334], [4.843, 0.62, 3.081], [2.07, 5.462, 2.809], [2.955, 6.349, 10.29], [11.279, 9.092, 2.537], [7.995, 8.295, 8.885], [5.903, 7.23, 10.706], [0.578, 6.838, 0.493], [4.11, 3.264, 1.85], [6.689, 9.929, 10.805], [0.631, 2.701, 6.681], [1.234, 9.578, 9.325], [0.631, 11.059, 0.559], [9.42, 5.084, 4.568], [6.475, 4.406, 0.219], [0.234, 3.409, 3.75], [2.629, 8.421, 3.56], [3.403, 10.31, 1.314], [8.809, 2.728, 0.462], [7.544, 0.213, 1.776], [0.258, 2.546, 0.779]], "Sr": [[11.275, 8.205, 5.74], [8.811, 6.405, 2.023], [6.819, 2.992, 4.073], [3.901, 1.687, 7.902]]}}, "structure_relaxed_by_dft": {"cubic_cell_side_angstrom": 11.494, "positions_angstrom": {"O": [[0.763, 10.096, 10.752], [7.863, 9.662, 4.955], [10.651, 2.699, 7.376], [2.024, 11.107, 1.353], [3.418, 0.268, 9.627], [5.452, 9.78, 6.167], [5.526, 10.179, 9.656], [2.676, 6.791, 3.379], [11.304, 5.721, 8.365], [10.013, 9.03, 3.569], [10.291, 3.222, 0.642], [4.371, 7.106, 10.209], [6.69, 1.862, 8.429], [4.331, 2.169, 3.068], [10.907, 6.451, 10.876], [1.361, 6.666, 6.428], [3.454, 2.564, 0.534], [7.64, 8.783, 7.386], [0.566, 10.544, 5.612], [6.275, 6.002, 0.222], [3.061, 10.93, 6.617], [1.893, 7.244, 11.168], [1.177, 3.378, 11.258], [3.284, 8.891, 4.929], [0.844, 10.633, 8.193], [4.504, 11.372, 1.713], [2.36, 5.959, 8.827], [10.176, 3.823, 3.719], [6.247, 8.557, 0.07], [7.984, 4.154, 0.736], [7.425, 11.364, 6.894], [2.828, 9.227, 9.142], [6.341, 3.774, 10.237], [10.124, 6.455, 4.224], [0.11, 1.025, 0.242], [3.319, 4.489, 2.441], [1.05, 8.819, 3.464], [8.256, 2.34, 6.304], [7.937, 5.004, 3.885], [3.237, 4.998, 11.152], [8.387, 2.193, 10.499], [6.852, 7.217, 9.405], [1.46, 1.35, 7.061], [0.472, 2.499, 5.066], [11.222, 7.837, 1.436], [1.418, 4.038, 7.105], [8.433, 3.814, 8.448], [9.378, 7.464, 8.883], [5.741, 1.796, 5.962], [1.036, 5.649, 1.541], [1.199, 4.66, 3.917], [0.333, 8.215, 9.018], [4.3, 11.284, 4.336], [3.753, 9.697, 11.389], [7.623, 8.214, 2.688], [6.984, 11.113, 0.378], [8.022, 9.536, 9.925], [9.409, 4.697, 6.137], [8.331, 1.635, 1.54], [6.458, 0.748, 2.94], [0.645, 2.601, 2.357], [8.458, 10.735, 2.591], [3.408, 9.052, 2.335], [3.094, 3.136, 9.338], [5.607, 3.717, 1.439], [11.117, 10.381, 1.636]], "Si": [[3.873, 10.296, 9.878], [2.748, 3.452, 10.807], [8.385, 9.344, 3.444], [4.021, 10.203, 5.53], [1.389, 11.195, 6.764], [1.299, 5.624, 7.595], [10.856, 6.948, 9.3], [9.24, 3.417, 7.082], [7.454, 2.921, 9.387], [6.996, 1.424, 6.854], [7.068, 9.884, 6.336], [4.835, 0.608, 3.082], [2.055, 5.427, 2.807], [2.954, 6.331, 10.269], [11.24, 9.058, 2.53], [7.98, 8.269, 8.882], [5.881, 7.23, 10.711], [0.569, 6.795, 0.494], [4.086, 3.231, 1.834], [6.679, 9.927, 10.787], [0.631, 2.693, 6.673], [1.235, 9.542, 9.293], [0.631, 11.037, 0.552], [9.41, 5.078, 4.537], [6.445, 4.41, 0.236], [0.234, 3.374, 3.742], [2.62, 8.383, 3.556], [3.399, 10.283, 1.306], [8.792, 2.747, 0.47], [7.535, 0.235, 1.783], [0.26, 2.546, 0.769]], "Sr": [[11.232, 8.186, 5.73], [8.782, 6.401, 2.002], [6.778, 3.029, 4.067], [3.891, 1.671, 7.854]]}}, "run_times": ["melt and quench on the learned potential PET-MAD-S 1.6 (with VASP's single points, to correct its pressure), 6 runs (98 to 101 atoms): 4,332 to 8,133 s each on 4 vCPUs (AMD EPYC, Intel Xeon).", "r²SCAN+rVV10 relaxation in VASP, 6 runs (98 to 101 atoms): 291 to 2,433 s each on 16 vCPUs (AMD EPYC).", "r²SCAN response to a field in VASP, 4 runs (98 to 101 atoms): 625 to 1,760 s each on 16 vCPUs (AMD EPYC, Intel Xeon).", "r²SCAN+rVV10 force constants in VASP, 4 runs (98 to 101 atoms): 450 to 749 s each on 16 vCPUs (AMD EPYC, Intel Xeon).", "r²SCAN+rVV10 elastic constants in VASP, 6 runs (98 to 101 atoms): 711 to 1,321 s each on 16 vCPUs (AMD EPYC, Intel Xeon).", "HSE06 levels in VASP, 4 runs (98 to 101 atoms): 166 to 218 s each on 16 vCPUs (AMD EPYC).", "r²SCAN optical spectrum in VASP, 4 runs (98 to 101 atoms): 502 to 785 s each on 16 vCPUs (AMD EPYC).", "r²SCAN response to a field in VASP (again, by damped steps, as the Born charges had missed their sum rule), 2 runs (98 to 101 atoms): 1,184 to 2,618 s each on 16 vCPUs (AMD EPYC, Intel Xeon)."]}